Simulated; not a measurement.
{"formula": "NiZn0.762Sc0.238Sb", "space_group": "F-43m", "property": "random alloy", "of": {"alloy": "NiZn1-xScxSb", "x": 0.238}, "method": {"name": "r²SCAN on a special quasirandom cell of 63 atoms, at 0 K and without the entropy of mixing", "program": "The DFT code, and icet 4.0 for the arrangement", "known_error": "We have no test on such alloys, and in our tests on eight alloys of two metals, the mixing energy missed the measured or fitted one by 17 meV per atom on average, and by 48 in Cu–Au."}, "notes": ["Zn and Sc differ by an odd number of valence electrons. The cell has no spin and no defect to compensate that, where a real alloy may trap or compensate its carriers.", "Neither end member was found to have moments, and the cell was calculated without spin.", "The distances are means over each shared site's 4 nearest atoms."], "values": {"mixing_energy_meV_per_atom": 36.6, "interaction_parameter_eV_per_shared_site": 0.605, "formation_energy_eV_per_atom": -0.382, "density_g_per_cm3": 7.62, "volume_Å3_per_atom": 17.5, "volume_above_vegards_law_percent": 0.8, "mean_nearest_neighbour_distances_Å": {"Ni–Zn": 2.56, "Ni–Sc": 2.61}}, "structure": {"cell": {"a": 5.944}, "sites": [["Ni", "4a", 0, 0, 0], [{"Zn": 0.762, "Sc": 0.238}, "4c", 0.25, 0.25, 0.25], ["Sb", "4d", 0.75, 0.75, 0.75]], "relaxed_in": "r²SCAN", "starting_structure": "one between the relaxed NiZnSb and ScNiSb, both begun in the structure of NiZnSb, which is a calculated one from the Materials Project"}, "ground_state": {"method": "r²SCAN", "program": "dft", "energy_above_hull_meV_per_atom": 37}, "notes_on_the_results": {"notes": ["The cell has no gap in r²SCAN, so HSE06 wasn't run.", "The mixing energy takes the end members on the cell's own k-points, and would be 36.6 meV per atom with them on their usual meshes. In our tests on small cells of metals, the k-points left errors of up to 4 meV per atom in the mixing energy.", "The structure is the supercell's average, in NiZnSb's symmetry, and the atoms lie up to 0.08 Å from its sites. A learned potential took the relaxation's first steps, and DFT finished it.", "The formation energy is relative to ferromagnetic fcc Ni, hcp Sc (ferromagnetic in r²SCAN, unlike the real metal; the moments lower that metal by about 40 meV per Sc atom), hcp Zn and rhombohedral Sb."]}, "run_times": {"this_property": ["r²SCAN single point, 4 runs (3 atoms): from 4 s (9×9×9 k-mesh, light settings) to 8 s (9×9×9 k-mesh, spin-polarised, light settings) on 4 vCPUs (Intel Xeon), summing to 23 s.", "r²SCAN relaxation, 2 runs (3 atoms): 4 s (9×9×9 k-mesh, 4 steps) and 17 s (16×16×16 k-mesh, 5 steps) on 4 vCPUs (Intel Xeon 6975P-C).", "r²SCAN single point with band energies (3 atoms, 1,024 k-points, bands at 145 k-points): 12 s on 4 vCPUs (AMD EPYC 7R13).", "r²SCAN single point with density of states (3 atoms, 14×14×14 k-mesh): 10 s on 4 vCPUs (Intel Xeon Platinum 8488C).", "r²SCAN+SOC single point with density of states (3 atoms, 14×14×14 k-mesh): 28 s on 4 vCPUs (Intel Xeon Platinum 8259CL).", "The learned potential PET-OMat, first guess at the structure, which DFT may not use (3 atoms): 7 s on 4 vCPUs (AMD EPYC).", "r²SCAN single point, 8 runs (3 atoms): from 4 s (6×6×6 k-mesh, light settings) to 35 s (2,100 k-points) on 4 vCPUs (AMD EPYC), summing to 71 s.", "r²SCAN single point, 2 runs: 18 s (3 atoms, 2,100 k-points) and 4.7 min (63 atoms, 100 k-points) on 16 vCPUs (AMD EPYC).", "r²SCAN relaxation, 3 runs (3 atoms): from 6 s (7×7×7 k-mesh, 4 steps) to 6 s (6×6×6 k-mesh, 2 steps) on 4 vCPUs (AMD EPYC), summing to 18 s.", "r²SCAN relaxation (63 atoms, 48 k-points, 4 steps): 4.0 min on 16 vCPUs (AMD EPYC).", "r²SCAN single point with band energies, 5 runs (3 atoms, 7×7×7 k-mesh): from 5 s (bands at 13 k-points) to 6 s (bands at 84 k-points) on 4 vCPUs (AMD EPYC), summing to 26 s.", "The learned potential PET-MAD, relaxations of the shaken end members, with the choice of their supercell (63 atoms): 34 s on 4 vCPUs (AMD EPYC).", "icet and the learned potential PET-MAD, search for a special quasirandom structure, and its relaxation to start DFT from (63 atoms): 34 s on 4 vCPUs (AMD EPYC).", "Together these used 2.7 vCPU-hours.", "Of these, the runs added for a random alloy's supercell (methods run: r²SCAN, a learned potential) used 2.7 vCPU-hours.", "A calculation may also rest on runs that weren't added for it.", "Its runs, timed or not, include those on its pure end members."]}}